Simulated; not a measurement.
{"formula": "Sr3Ga2Si2", "space_group": "Immm", "property": "optical response and colour of a metal", "method": {"name": "r²SCAN", "program": "dft", "known_error": "In our tests on 21 metals, its reflectance near 633 nm missed the measured one by 4 percentage points in the median, but by 19 to 28 in copper, TiN and AuAl₂, and in an earlier test by 38 in VN."}, "notes": ["The spectrum is that of independent particles, without local fields or spin–orbit coupling. The free electrons' damping isn't calculated, but taken as 0.1 eV. The transitions between bands are smeared by 0.1 eV, and their lifetimes, which would smooth peaks and dips, are left out.", "A reflectance is a flat surface's at normal incidence, and the colour is that of its mirror reflection in daylight. They and ε are means over polarisations. The film is free-standing and has that mean ε, and the sunlight is AM1.5G. The sphere is far smaller than the wavelength, and a value for a range is a mean over photon energy.", "The lowest plasmon is taken as the first energy at which ε₁ rises through zero with an ε₂ under 2, or under 5 if that zero is sharp. The strongest peak of energy loss can lie far higher."], "structure": {"cell": {"a": 4.162, "b": 4.788, "c": 18.932}, "sites": [["Sr", "2a", 0, 0, 0], ["Sr", "4j", 0.5, 0, 0.1833], ["Ga", "4i", 0, 0, 0.4353], ["Si", "4j", 0.5, 0, 0.3629]], "relaxed_in": "r²SCAN", "starting_structure": "a calculated one, made by putting other elements into a structure from the Materials Project or the Crystallography Open Database and relaxing it with the learned potential PET-OMat"}, "values": {"unscreened_plasma_energy_of_free_electrons_eV": 2.48, "least_unscreened_plasma_energy_over_polarisations_eV": 1.01, "polarisation_of_plasmon_and_onset": "along a", "lowest_plasmon_eV": 0.75, "interband_onset_eV": 0.44, "width_of_clear_window_above_plasmon_eV": 0.0, "reflectance_percent": {"450 nm": 44, "550 nm": 43, "633 nm": 40, "650 nm": 40}, "permittivity_at_633_nm": {"ε1": 11, "ε2": 13}, "interband_ε2": {"0.5 eV": 3.5, "0.75 eV": 4.6, "1 eV": 10, "1.25 eV": 10, "1.5 eV": 8.6, "2 eV": 13, "3 eV": 12, "5 eV": 7.2}, "colour_CIELAB": {"L*": 71, "a*": -2, "b*": -2, "C*": 3}, "sunlight_absorbed_by_an_opaque_piece_percent": 59, "daylight_through_a_10_nm_film_percent": 29, "width_of_hyperbolic_range_eV": 0.48, "absorption_of_a_small_sphere_in_water_um2_per_um3": {"400 to 700 nm": 12, "700 to 1350 nm": 4.6}, "mean_interband_ε2_from_800_to_2500_nm": 7.8}, "ground_state": {"method": "r²SCAN", "program": "dft", "energy_above_hull_meV_per_atom": 0, "magnetic_order": "none"}, "notes_on_the_results": {"notes": ["The free electrons' plasma energy is 2.48 eV (3.2 along a, 2.7 along b and 1.0 along c). The plasmon is given for light polarised along a, where the crystal conducts best. With the transitions between bands, the lowest plasmon lies at 0.75 eV, where that polarisation's ε₁ rises through zero and ε₂, with the free electrons' part, is 4.0. With such a loss a zero counts only if its width is under a fifth of its energy, and this one's width is 0.15 eV, which depends on the assumed damping. By axis, the lowest plasmons are: 0.75 eV along a, none under 8 eV (a zero at 0.90 eV is too damped) along b and none under 8 eV (a zero at 0.18 eV is too damped) along c.", "Up to 8 eV, the mean ε₂ of the transitions between bands has local peaks of 11 at 1.1 eV and 16 at 2.4 eV. For light polarised along a, the ε₂ of the transitions between bands first reaches 1 at 0.44 eV. It is over 1 at the plasmon, so no clear window, in which it would stay under 1, opens there.", "At 633 nm, by axis, ε is 13 + 18i along a, 9.8 + 5.6i along b and 9.4 + 15i along c. Depending on the polarisation, it reflects 47% along a, 31% along b and 43% along c, a contrast of 16 points.", "Between 0.5 and 5 eV, a small sphere of it in water absorbs with its most prominent peak at 0.79 eV, where its cross-section for each volume is 10 μm² per μm³ and ε is −3.5 + 3.7i for the polarisation that absorbs most. By 5 eV that cross-section has risen further, to 72. The sphere's plasmon needs ε₁ near −3.5 and a small ε₂.", "From 0.3 eV, the lowest energy that is looked at, to 0.78 eV the crystal is hyperbolic: ε₁ is negative for one polarisation and positive for another, and in both larger in size than ε₂. The loss matters least at 0.40 eV, where ε is −44 + 16i along a, −39 + 23i along b and 20 + 3.1i along c. Its upper end is set by the negative ε₁, and just beyond it ε is −3.5 + 3.7i along b."]}, "run_times": {"this_property": ["r²SCAN single point with independent-particle optics (7 atoms, 392 k-points, 67 empty bands): 14 min on 4 vCPUs (AMD EPYC)."]}}